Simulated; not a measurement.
{"formula": "Ba2SrCo2O6", "space_group": "R-3m", "property": "effective masses", "method": {"name": "r²SCAN+U without spin–orbit coupling or phonons, as the bare bands' conductivity masses, averaged over each edge's carriers at 300 K", "program": "The DFT code and BoltzTraP2 26.3.1"}, "notes": ["A carrier's mass is the harmonic mean over directions.", "The distance to the next band is the least at one k-point, among the states within 0.1 eV of the edge.", "The masses are averaged over magnetic domains.", "The moments are held in their order, which a real crystal may have lost at 300 K. Another order, even of nearly the same energy, can halve or double a heavy mass.", "Values are capped at 50 mₑ. A heavier mass is only rough, and the interpolation's noise can make it far too light.", "These masses can depend strongly on the U, and with the same U two codes differed by a quarter in one of our tests. Real carriers in such a crystal may hop as small polarons, which are left out.", "The remaining notes are on the crystal's structure and ground state.", "In our tests on oxides, the gap in r²SCAN with a U missed measured ones by 0.5 eV on average, and was about as often too wide as too narrow.", "r²SCAN+U can choose the wrong magnetic order, or give one to a crystal that really has none."], "caution": "Some of these results are doubtful; see the notes after them.", "values": {"electron_mass_mₑ": "over 50", "electron_masses_by_direction_mₑ": {"in the ab plane": "over 50", "along c": "over 50"}, "electron_density_of_states_mass_mₑ": 43, "effective_density_of_conduction_states_at_300_K_per_cm3": 7e+21, "distance_to_the_next_conduction_band_of_its_spin_eV": 0.0, "hole_mass_mₑ": 2.4, "hole_masses_by_direction_mₑ": {"in the ab plane": 1.6, "along c": "over 50"}, "hole_density_of_states_mass_mₑ": 6.4, "effective_density_of_valence_states_at_300_K_per_cm3": 4.1e+20, "distance_to_the_next_valence_band_of_its_spin_eV": 0.0}, "structure": {"cell": {"a": 6.043, "c": 18.739}, "sites": [["Ba", "6c", 0, 0, 0.205], ["Sr", "3a", 0, 0, 0], ["Co", "6c", 0, 0, 0.4224], ["O", "18h", 0.1652, 0.8348, 0.0937]], "relaxed_in": "r²SCAN+U (U = 2.3 eV on Co)", "starting_structure": "a calculated one from the Alexandria database"}, "ground_state": {"method": "r²SCAN+U", "program": "dft", "energy_above_hull_meV_per_atom": 80, "magnetic_order": "antiferromagnetic"}, "notes_on_the_results": {"notes": ["Electrons: 88 mₑ in the ab plane and 160 along c, with a harmonic mean of 100. Their density-of-states mass, with all bands and valleys, is 42.7 mₑ. At the edge's own wavevector, the next band of its spin lies 0.01 eV higher. Among the states within 0.1 eV of the edge, that vertical distance falls to zero.", "Holes: 1.60 mₑ in the ab plane and 280 along c, with a harmonic mean of 2.40. Their density-of-states mass, with all bands and valleys, is 6.40 mₑ. At the edge's own wavevector, the next band of its spin lies 0.10 eV lower. Among the states within 0.1 eV of the edge, that vertical distance falls to zero.", "The magnetic cell is twice as large as the crystal's primitive cell. That folds the bands, so the next band can be the same one, brought from another wavevector."], "on_the_method": {"known_error": "We have no test on magnets or on bands as narrow as its electrons', whose masses depend strongly on the functional and the U, and whose real carriers often hop as small polarons."}}, "run_times": {"this_property": ["r²SCAN+U single point with band energies, 6 runs (22 atoms, 100 k-points, spin-polarised): from 17 s (bands at 1 k-point) to 1.8 min (bands at 260 k-points) on 16 vCPUs (AMD EPYC), summing to 7.1 min.", "BoltzTraP2, band interpolation and Boltzmann transport (22 atoms, 24 bands, 564 irreducible k-points): 9 s on 4 vCPUs (Intel Xeon).", "Together these used 1.9 vCPU-hours."]}}